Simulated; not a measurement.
{"formula": "KCu2(SO4)2(OH)·H2O", "space_group": "Cm", "property": "effective masses", "method": {"name": "r²SCAN without spin–orbit coupling or phonons, as the bare bands' conductivity masses, averaged over each edge's carriers at 300 K", "program": "The DFT code and BoltzTraP2 26.3.1"}, "notes": ["A carrier's mass is the harmonic mean over directions.", "The distance to the next band is the least at one k-point, among the states within 0.1 eV of the edge.", "The moments are held in their order, which a real crystal may have lost at 300 K. Another order, even of nearly the same energy, can halve or double a heavy mass.", "Values are capped at 50 mₑ. A heavier mass is only rough, and the interpolation's noise can make it far too light.", "Coordinates of k are in the reciprocal axes of the conventional cell.", "The remaining notes are on the crystal's structure and ground state.", "r²SCAN can choose the wrong magnetic order, or give one to a crystal that really has none."], "caution": "Some of these results are doubtful; see the notes after them.", "structure": {"cell": {"a": 9.03, "b": 6.246, "c": 7.694, "beta": 118.49}, "sites": [["K", "2a", 0.0015, 0, 0.0002], ["Cu", "4b", 0.2485, 0.2454, 0.5024], ["H", "2a", 0.2051, 0, 0.716], ["H", "2a", 0.7909, 0, 0.2766], ["H", "2a", 0.9727, 0, 0.4835], ["S", "2a", 0.4213, 0, 0.2118], ["S", "2a", 0.5801, 0, 0.7886], ["O", "2a", 0.1554, 0, 0.5721], ["O", "2a", 0.3191, 0, 0.3152], ["O", "2a", 0.3143, 0, -0.0014], ["O", "2a", 0.687, 0, 1.0023], ["O", "2a", 0.6836, 0, 0.6866], ["O", "2a", 0.8404, 0, 0.4214], ["O", "4b", 0.0305, 0.3039, 0.2705], ["O", "4b", 0.4709, 0.196, 0.7291]], "relaxed_in": "r²SCAN", "starting_structure": "a calculated one from the Materials Project"}, "values": {"electron_mass_mₑ": 36, "electron_masses_by_direction_mₑ": {"along b": 15, "at 19° from the normal to the bc plane": "over 50", "at 19° from c": "over 50"}, "electron_density_of_states_mass_mₑ": 24, "effective_density_of_conduction_states_at_300_K_per_cm3": 2.9e+21, "conduction_bottom_at": "near k = (0.69, 0.42, −0.4)", "distance_to_the_next_conduction_band_of_its_spin_eV": 3.47, "hole_mass_mₑ": 8.1, "hole_masses_by_direction_mₑ": {"along b": 5.2, "at 7° from a": 6.1, "at 7° from the normal to the ab plane": "over 50"}, "hole_density_of_states_mass_mₑ": 7.8, "effective_density_of_valence_states_at_300_K_per_cm3": 5.5e+20, "valence_top_at": "zone-boundary point k = (0, 0, 0.5)", "distance_to_the_next_valence_band_of_its_spin_eV": 0.32}, "ground_state": {"method": "r²SCAN", "program": "dft", "energy_above_hull_meV_per_atom": 0, "magnetic_order": "antiferromagnetic"}, "notes_on_the_results": {"notes": ["Electrons, whose edge lies at a point near k = (0.69, 0.42, −0.4): 15.1 mₑ along b, 86 at 19° from the normal to the bc plane and 210 at 19° from c, with a harmonic mean of 36.3. Their density-of-states mass, with all bands and valleys, is 23.5 mₑ. At the edge's own wavevector, the next band of its spin lies 5.79 eV higher. Among the states within 0.1 eV of the edge, that vertical distance falls to about 3.47 eV.", "Holes, whose edge lies at the zone-boundary point k = (0, 0, 0.5): 5.22 mₑ along b, 6.08 at 7° from a and 69 at 7° from the normal to the ab plane, with a harmonic mean of 8.09. Their density-of-states mass, with all bands and valleys, is 7.80 mₑ. At the edge's own wavevector, the next band of its spin lies 0.41 eV lower. Among the states within 0.1 eV of the edge, that vertical distance falls to about 0.32 eV.", "HSE06 puts the conduction bottom at zone-boundary point k = (0.5, 0.5, −0.5), so the electrons' masses may differ from these.", "The gap of these bands, 1.52 eV, is well under HSE06's, 4.18, but HSE06 can overstate the gaps of such compounds, so either may be the nearer.", "The remaining notes are on the crystal's structure and ground state.", "Without a U, the gap in r²SCAN of a compound with moments on an open d shell can be several times too narrow."], "on_the_method": {"known_error": "We have no test on magnets or on bands as narrow as its electrons' and holes', whose masses depend strongly on the functional, and whose real carriers often hop as small polarons."}}, "run_times": {"this_property": ["r²SCAN single point with band energies, 5 runs (18 atoms, 192 k-points, spin-polarised): from 51 s (bands at 1 k-point) to 2.2 min (bands at 320 k-points) on 16 vCPUs (Intel Xeon), summing to 7.4 min.", "BoltzTraP2, band interpolation and Boltzmann transport (18 atoms, 6 bands, 410 irreducible k-points): 7 s on 4 vCPUs (AMD EPYC).", "Together these used 2.0 vCPU-hours."]}}